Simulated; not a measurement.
{"formula": "TiAu4", "space_group": "Immm", "property": "plasma frequency and Fermi velocity", "method": {"name": "r²SCAN", "program": "The DFT code and BoltzTraP2 26.3.1", "known_error": "In our tests on 28 metals, its plasma frequencies missed the measured ones by 13% in the median and were mostly too high, most of all in the magnets Fe and FeSn, at 1.7 and 2.6 times the measured."}, "notes": ["BoltzTraP2 interpolated the bands from 420 irreducible k-points. The sums over the Fermi surface are at 300 K, without spin–orbit coupling. The plasma frequency is Drude's, unscreened. All electrons are taken to have one mean free path λ, which isn't calculated. Correlations that make electrons heavier are left out.", "These are the figures of the magnetic order that is given, and can change much with that order.", "The remaining notes are on the crystal's structure and ground state.", "r²SCAN can give a metal moments that are too large, or that the real one lacks, and can choose the wrong order."], "caution": "The crystal's structure or ground state is in some doubt; see the notes after the results.", "values": {"plasma_frequency_eV": 4.33, "rms_fermi_velocity_1e5_m_per_s": 5.27, "resistivity_times_mean_free_path_1e-16_ohm_m2": 15.3, "lowest_plasma_frequency_eV": 3.59, "highest_plasma_frequency_eV": 4.82, "resistivity_times_mean_free_path_along_best_axis_1e-16_ohm_m2": 11.8, "resistivity_times_mean_free_path_along_worst_axis_1e-16_ohm_m2": 21.3, "spin_polarisation_of_current_percent": -20}, "structure": {"cell": {"a": 3.178, "b": 3.785, "c": 14.343}, "sites": [["Ti", "2a", 0, 0, 0], ["Au", "4i", 0, 0, 0.1973], ["Au", "4i", 0, 0, 0.4033]], "relaxed_in": "r²SCAN", "starting_structure": "a calculated one from the Alexandria database"}, "ground_state": {"method": "r²SCAN", "program": "dft", "energy_above_hull_meV_per_atom": 30, "magnetic_order": "ferromagnetic", "kind_of_order_is_decided_in_this_method": false}, "notes_on_the_results": {"notes": ["The plasma frequency is 4.82 eV along a, 4.47 along b and 3.59 along c, with a root mean square of 4.33.", "The resistivity times λ is 11.8 × 10⁻¹⁶ Ω m² along a, 15.4 along b and 21.3 along c, with a harmonic mean of 15.3.", "The mean plasma frequency is 2.73 eV for the majority spin and 3.35 eV for the minority spin, which add in squares. In these sums the two spins have 0.30 and 0.15 states per eV and atom, with root-mean-square velocities of 4.06 and 7.15 × 10⁵ m/s. With one relaxation time, the current's spin polarisation is 20%, in favour of the minority spin.", "The remaining notes are on the crystal's structure and ground state.", "The crystal lies 30 meV per atom above another structure of this formula, one from the Materials Project in space group I4/m.", "The magnetic order is undecided, since the lowest states are too close to rank with confidence."]}, "run_times": {"this_property": ["r²SCAN single point with band energies, 3 runs (5 atoms, 1,600 k-points, spin-polarised): from 17 s (bands at 176 k-points) to 26 s (bands at 420 k-points) on 16 vCPUs (Intel Xeon), summing to 67 s.", "BoltzTraP2, band interpolation and Boltzmann transport, 2 runs (5 atoms, 7 bands): 9 s (420 irreducible k-points) and 10 s (176 irreducible k-points) on 4 vCPUs (AMD EPYC).", "Together these used 19 vCPU-minutes."]}}